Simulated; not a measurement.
{"formula": "TaS2", "space_group": "P6_3/mmc", "property": "one free layer's structure and bands, and the energy to peel it off the crystal", "of": {"layer": "kind 1 of 2"}, "method": {"name": "r²SCAN+rVV10", "program": "dft", "known_error": "In our tests its exfoliation energies lay within the wide scatter of measurements for three crystals and 35% under the one measurement for a fourth, and of gapless layers only graphene has been compared, whose work function it put 0.3 eV too low."}, "notes": ["The layer's values leave out spin–orbit coupling.", "The crystal's spins or orbitals distort it. The bulk structure given here averages that out, but the layer keeps it, and its strain and contacts are counted from the distorted crystal.", "The crystal has layers of more than one kind, which stay unlike when they are free, so the energies and the spacing are their means.", "The shortest contact between the crystal's layers is S–S.", "The layer was relaxed with about 14 Å of vacuum between its images, keeping its symmetry, and wasn't tested for distortions or unstable vibrations. Its cell is converged to about 0.3% by its stress, with any steps made between relaxations in fixed cells.", "The space group and the ground state are the bulk crystal's, as are the sizes of the errors in the later notes, though their warnings about the method hold for the layer too.", "The remaining notes are on the crystal's structure and ground state.", "r²SCAN+rVV10 can give a metal moments that are too large, or that the real one lacks, and can choose the wrong order."], "caution": "The crystal's structure or ground state is in some doubt; see the notes after the results.", "values": {"exfoliation_energy_meV_per_Å2": 24.2, "exfoliation_energy_meV_per_atom": 78, "layer_band_gap_eV": 0.0, "layer_states_at_fermi_level_per_eV_per_atom": 0.47, "layer_work_function_eV": 5.16, "layer_magnetic_order": "none", "layer_thickness_between_outermost_nuclei_Å": 3.04, "layer_strain_when_freed_percent": {"least": 0.7, "greatest": 0.8}, "layer_spacing_in_the_crystal_Å": 5.99, "shortest_contact_between_layers_Å": 3.5}, "structure": {"free_layer": {"layer_group_in_its_standard_setting": "p-3m1", "cell": {"a": 3.369, "b": 3.369, "gamma": 120.0}, "columns": ["element", "x", "y", "height_Å"], "atoms": [["Ta", 0.0, 0.0, 0.0], ["S", 0.6667, 0.3333, -1.518], ["S", 0.3333, 0.6667, 1.518]], "relaxed_in": "r²SCAN+rVV10"}, "bulk_crystal": {"cell": {"a": 3.344, "c": 23.962}, "sites": [["Ta", "2a", 0, 0, 0], ["Ta", "2b", 0, 0, 0.25], ["S", "4f", "1/3", "2/3", 0.0637], ["S", "4f", "1/3", "2/3", 0.6854]], "relaxed_in": "r²SCAN+rVV10", "starting_structure": "a calculated one from the Materials Cloud three-dimensional crystals database, as copied in the data set Massive Atomic Diversity"}}, "ground_state": {"method": "r²SCAN+rVV10", "program": "dft", "energy_above_hull_meV_per_atom": 0, "magnetic_order": "antiferromagnetic"}, "notes_on_the_results": {"notes": ["The crystal has moments, but this kind of layer has none when it's free.", "The remaining notes are on the crystal's structure and ground state.", "In its magnetic order, a distortion shifts atoms by up to 0.01 Å, which is averaged out in the structure that is given."]}, "run_times": {"this_property": ["r²SCAN+rVV10 single point, 9 runs (spin-polarised): from 26 s (12 atoms, 85 k-points, cell with vacuum) to 25 min (48 atoms, 255 k-points) on 16 vCPUs, summing to 73 min.", "r²SCAN+rVV10 single point (48 atoms, 255 k-points, spin-polarised): 9.1 min on 32 vCPUs (AMD EPYC).", "r²SCAN+rVV10 single point, 3 runs (cell with vacuum): from 6 s (3 atoms, 289 k-points) to 99 s (12 atoms, 24 k-points, spin-polarised) on 4 vCPUs, summing to 3.0 min.", "r²SCAN+rVV10 relaxation in a fixed cell, 8 runs (12 atoms, 85 k-points, cell with vacuum, 4 steps): from 22 s to 4.4 min (spin-polarised) on 16 vCPUs, summing to 14 min.", "r²SCAN+rVV10 single point with band energies (3 atoms, 289 k-points, bands at 168 k-points, cell with vacuum): 9 s on 4 vCPUs (AMD EPYC).", "r²SCAN+rVV10 single point with band energies, 6 runs (12 atoms, 30 k-points, spin-polarised, cell with vacuum): from 36 s (bands at 27 k-points) to 77 s (bands at 63 k-points) on 16 vCPUs (AMD EPYC), summing to 5.2 min.", "HSE06 single point with band energies, 4 runs (10 k-points, spin-polarised): from 2.4 min (12 atoms, bands at 4 k-points, cell with vacuum) to 38 min (48 atoms, bands at 8 k-points) on 32 vCPUs, summing to 62 min.", "PBEsol+U single point, 4 runs (6 k-points, spin-polarised): from 9 s (12 atoms, cell with vacuum) to 2.5 min (48 atoms) on 4 vCPUs, summing to 5.8 min.", "PBEsol+U single point (48 atoms, 6 k-points, spin-polarised): 57 s on 16 vCPUs (AMD EPYC).", "HSE06 single point (12 atoms, 10 k-points, spin-polarised, cell with vacuum): 78 s on 32 vCPUs (AMD EPYC).", "PBEsol+U search for the lowest filling of the orbitals (48 atoms, 6 k-points, spin-polarised, light settings): 39 min on 16 vCPUs (Intel Xeon).", "r²SCAN+rVV10+SOC single point with band energies, 2 runs (12 atoms, 24 k-points, cell with vacuum): 3.1 min (bands at 14 k-points) and 6.3 min (with a search for the band edges) on 16 vCPUs (AMD EPYC).", "Together these used 77 vCPU-hours."]}}